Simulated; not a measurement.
{"formula": "Sc5RhIn4", "space_group": "P4/mmm", "property": "a calculation that gave no result", "of": {"calculation": "magnetocrystalline anisotropy", "settings": {"functional": "r2SCAN", "self-consistent": false}}, "method": {"name": "magnetocrystalline anisotropy, for the crystal as relaxed in r²SCAN", "program": "dft"}, "notes": ["The remaining notes are on the crystal's structure and ground state.", "r²SCAN can give a metal moments that are too large, or that the real one lacks, and can choose the wrong order."], "caution": "The crystal's structure or ground state is in some doubt; see the notes after the results.", "structure": {"cell": {"a": 3.189, "c": 20.842}, "sites": [["Sc", "1a", 0, 0, 0], ["Sc", "2g", 0, 0, 0.21], ["Sc", "2g", 0, 0, 0.422], ["Rh", "1d", 0.5, 0.5, 0.5], ["In", "2h", 0.5, 0.5, 0.1049], ["In", "2h", 0.5, 0.5, 0.314]], "relaxed_in": "r²SCAN", "starting_structure": "a calculated one from the Alexandria database"}, "ground_state": {"method": "r²SCAN", "program": "dft", "energy_above_hull_meV_per_atom": 13, "magnetic_order": "ferrimagnetic", "kind_of_order_is_decided_in_this_method": false}, "notes_on_the_results": {"notes": ["The anisotropy is not settled, since the spins' response to spin–orbit coupling could not be solved.", "The remaining notes are on the crystal's structure and ground state.", "The magnetic order is undecided, since the lowest states are too close to rank with confidence."]}, "run_times": {"this_calculation": ["r²SCAN single point with force-theorem magnetic anisotropy, stopped by an error (10 atoms, 196 k-points, spin-polarised): 40 s on 16 vCPUs (AMD EPYC)."]}}